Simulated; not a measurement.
{"material": "amorphous SiO₂/largely crystalline HfO₂ with an oxide layer of 75% Sr and 25% Sn", "family": "dipole layers between amorphous silica and largely crystalline hafnia", "design": {"dopant": "Sr", "codopant": "Sn", "share": 25}, "added_cations_1e14_per_cm2": {"Sn": 1.81, "Sr": 5.44}, "method": "Learned potentials made this structure. NEP89 quenched the two films, and PET-MAD relaxed them, and then, with every mass set to 25 u, melted the middle of the stack at 5000 K, held it at 3200 K for 4.5 ps, cooled it to 1400 K in 9 ps and then to 100 K, and relaxed it. r²SCAN at 500 eV (PAW, Γ point, dipole correction) then relaxed it for up to 12 steps, towards 0.12 eV/Å. Atoms tagged 0 stayed where the potentials put them, and those tagged 2 moved as one body. The undoped stacks' and crystalline oxides' values were calculated beforehand in the DFT code, with the same PAW files. A threshold shift is the vacuum step of a blank, which is the same stack with a layer of HfO₂, less this stack's.", "check_against_measurements": "This method missed its check: for six elements, differences between mean shifts were 0.32 V off, where 0.25 was allowed and predicting no change gives 0.44. That supports a large change's direction, and not its size. The other quantities are unchecked. No measured shift was compared for Sn. Measured with Sr alone, in other stacks: the most negative of five caps of unknown dose (Kirsch et al., Applied Physics Letters, 2008), whose shifts were 0.25 to 0.6 V in size (Sivasubramani et al., VLSI Symposium 2007).", "limits": "There is no silicon channel, gate metal or fixed charge, and the layer was put at the interface by hand. The potentials have no explicit long-range electrostatics. PET-MAD's energies favour large dipoles more than r²SCAN's do, so it probably exaggerates differences between layers. The slab's free faces can set its gap. The melt's height is fixed by an assumed volume for each oxide, which the added thickness mostly repeats.", "note": "This is one small glass. Its step scatters from glass to glass by 0.6 to 1.2 V, depending on the layer, so only the mean of many is a prediction. A state's shares are as the DFT code divides it among the atoms, and another division would give other shares.", "zero_of_the_shifts": "The blank only adds HfO₂ to HfO₂, which should shift nothing, yet its vacuum step lies 0.26 ± 0.05 V from that of the stack with no layer, for an unknown cause. So the zero of these shifts is unsure by about that much, and those from the blank were mostly more negative than the measured ones.", "threshold_shift_of_all_cells_V": {"mean": -0.89, "standard_error": 0.088, "cells": 121, "mean_from_the_stack_with_no_layer": -0.623}, "r2SCAN": {"vacuum_step_hafnia_less_silica_eV": -1.016, "slab_gap_eV": 3.436, "highest_filled_state_shares": {"Si": 0.0, "O": 0.94, "Hf": 0.04, "Sr": 0.01, "Sn": 0.0}, "lowest_empty_state_shares": {"Si": 0.01, "O": 0.59, "Hf": 0.05, "Sr": 0.04, "Sn": 0.3}, "threshold_shift_V": -1.006, "largest_force_left_eV_per_angstrom": 0.047, "dopants": {"Sn": {"effective_coordination_number": 4.75, "oxygen_bond_angstrom": 2.011, "share_of_its_oxygens_on_Si": 0.22, "share_of_its_oxygens_on_Hf": 0.67}, "Sr": {"effective_coordination_number": 4.95, "oxygen_bond_angstrom": 2.521, "share_of_its_oxygens_on_Si": 0.61, "share_of_its_oxygens_on_Hf": 0.39}}, "Si_O_Si_bridges": 42, "oxygens_on_one_Si": 12, "O_O_bonds": 0}, "structure_from_the_learned_potentials": {"cell_angstrom": [10.5, 10.5, 29.0], "elements": "Si O Si O Si O Si Si O O O Si O Si O O O Si O O O O Si O Si O O O O Si O O O O O O Si Si Si Si Si O O O O O Si O O O O O O O O O Si O O O Si Si O O O Si O Si O O Si Si O O Hf Hf O O Hf O Hf O O O O Hf Hf O Hf O Hf O O Hf O O O O O Hf O Hf O O O O Hf O O O O Hf O O Hf O O Hf Hf O O Hf O Hf Hf O Hf O O O Hf O O O Hf O O O O O O Hf Hf O Sr Sr Sr Sr O O O O Sr O O Sn Sn O Sr O O O", "tags": "010100001111110111111101100110010010111010000111100000100001010011010010121221122121122112221112211121211111221211112211122212121221221222121222111111111111111111", "positions_angstrom": [[3.743, 9.258, 7.245], [3.759, 4.291, 10.392], [0.996, 9.025, 6.404], [3.762, 1.56, 10.58], [5.669, 6.847, 7.411], [3.729, 0.395, 7.459], [1.188, 6.043, 6.084], [9.689, 3.949, 5.853], [6.692, 9.755, 11.807], [7.95, 4.945, 14.864], [7.321, 5.201, 10.448], [8.721, 1.12, 9.274], [1.815, 9.35, 13.037], [10.363, 3.124, 10.833], [6.398, 7.084, 8.836], [8.722, 10.195, 9.993], [6.0, 5.236, 12.726], [9.334, 8.304, 13.488], [0.094, 4.517, 9.918], [9.249, 9.498, 12.382], [2.738, 6.918, 12.828], [0.022, 3.6, 12.333], [3.985, 4.706, 6.206], [2.218, 1.232, 12.534], [5.418, 3.298, 16.182], [5.349, 4.508, 5.28], [6.988, 3.467, 7.114], [9.03, 2.322, 10.347], [8.244, 1.243, 14.901], [10.188, 5.199, 8.519], [9.614, 4.097, 7.48], [4.347, 10.195, 13.373], [8.946, 6.193, 8.803], [3.477, 3.138, 6.444], [1.478, 7.9, 10.645], [4.702, 2.614, 8.526], [6.87, 4.392, 13.89], [8.1, 9.328, 11.222], [4.467, 2.934, 10.074], [4.295, 1.884, 7.141], [6.672, 4.248, 11.529], [2.595, 9.152, 6.096], [4.532, 5.652, 7.456], [8.241, 4.316, 5.148], [0.747, 9.041, 8.014], [1.206, 2.32, 10.385], [1.576, 7.926, 12.369], [8.067, 7.766, 10.717], [0.128, 7.392, 12.966], [8.18, 1.117, 6.109], [0.695, 7.567, 5.737], [9.844, 1.242, 8.119], [0.072, 10.287, 5.916], [0.232, 5.026, 5.267], [1.814, 10.349, 10.138], [2.716, 5.594, 5.681], [6.854, 4.629, 5.962], [5.634, 1.477, 6.329], [7.288, 1.22, 8.52], [7.6, 3.481, 12.685], [9.772, 1.103, 6.467], [2.234, 1.198, 10.914], [5.046, 8.304, 6.909], [3.22, 8.6, 8.638], [5.901, 2.969, 10.92], [7.681, 6.6, 9.697], [6.85, 6.189, 6.472], [1.767, 8.938, 9.359], [0.929, 5.877, 7.695], [10.278, 2.436, 5.669], [2.805, 0.049, 13.519], [7.044, 1.832, 7.024], [3.77, 9.748, 17.955], [2.956, 3.054, 21.84], [5.071, 1.04, 18.253], [1.707, 6.546, 23.426], [5.81, 4.801, 23.85], [5.605, 8.027, 16.021], [2.618, 10.118, 19.824], [0.56, 4.797, 23.852], [1.708, 3.048, 23.426], [4.158, 1.053, 20.206], [8.205, 3.048, 21.84], [9.342, 1.26, 20.105], [6.594, 3.806, 17.2], [9.619, 8.296, 22.322], [6.957, 3.049, 23.427], [3.989, 6.642, 18.091], [2.984, 2.857, 19.756], [0.563, 8.297, 23.846], [4.37, 8.3, 22.322], [5.484, 10.05, 22.036], [3.808, 4.883, 20.108], [5.268, 4.941, 18.356], [0.254, 1.094, 16.637], [0.562, 1.299, 23.849], [8.204, 6.552, 21.84], [1.589, 1.372, 20.368], [1.562, 8.312, 20.05], [5.383, 8.248, 17.925], [3.003, 4.802, 23.798], [7.915, 6.567, 19.706], [0.233, 6.545, 22.036], [4.28, 4.442, 16.497], [4.094, 8.362, 20.177], [0.896, 10.164, 18.64], [7.86, 10.001, 19.558], [9.331, 8.337, 20.138], [0.235, 3.049, 22.036], [2.954, 10.048, 21.838], [8.987, 9.557, 17.804], [9.62, 4.797, 22.323], [1.291, 3.558, 18.914], [2.647, 1.423, 18.066], [0.346, 1.682, 18.76], [1.394, 8.471, 16.791], [8.254, 1.302, 23.798], [1.706, 10.047, 23.423], [0.204, 8.184, 18.532], [9.304, 3.05, 18.181], [2.44, 0.531, 15.01], [9.62, 1.299, 22.322], [5.812, 1.299, 23.852], [6.956, 6.55, 23.425], [7.956, 3.086, 19.711], [3.004, 8.299, 23.797], [2.876, 6.766, 19.785], [3.004, 1.3, 23.791], [6.41, 10.036, 17.999], [8.251, 4.8, 23.795], [4.37, 4.8, 22.323], [9.336, 4.855, 20.146], [8.255, 8.299, 23.798], [8.204, 10.05, 21.841], [10.407, 4.859, 18.131], [5.483, 3.049, 22.038], [2.954, 6.549, 21.84], [5.812, 8.302, 23.849], [6.809, 8.314, 19.786], [0.231, 10.048, 22.036], [6.771, 4.737, 19.843], [4.372, 1.299, 22.32], [6.958, 10.049, 23.427], [5.483, 6.551, 22.035], [7.917, 7.001, 16.008], [9.808, 3.297, 14.652], [2.445, 6.248, 16.101], [5.511, 8.027, 13.24], [1.306, 6.32, 18.541], [9.26, 6.632, 18.11], [4.71, 3.004, 18.759], [6.844, 1.416, 19.483], [6.301, 1.151, 13.222], [7.929, 7.568, 13.643], [5.118, 1.724, 16.38], [2.049, 10.382, 16.784], [9.166, 0.01, 16.035], [0.377, 4.858, 16.254], [2.007, 5.076, 11.505], [6.59, 6.526, 18.08], [5.794, 3.389, 14.578], [9.657, 8.882, 15.011]]}, "structure_after_r2SCAN": {"cell_angstrom": [10.5, 10.5, 29.0], "elements": "Si O Si O Si O Si Si O O O Si O Si O O O Si O O O O Si O Si O O O O Si O O O O O O Si Si Si Si Si O O O O O Si O O O O O O O O O Si O O O Si Si O O O Si O Si O O Si Si O O Hf Hf O O Hf O Hf O O O O Hf Hf O Hf O Hf O O Hf O O O O O Hf O Hf O O O O Hf O O O O Hf O O Hf O O Hf Hf O O Hf O Hf Hf O Hf O O O Hf O O O Hf O O O O O O Hf Hf O Sr Sr Sr Sr O O O O Sr O O Sn Sn O Sr O O O", "tags": "010100001111110111111101100110010010111010000111100000100001010011010010121221122121122112221112211121211111221211112211122212121221221222121222111111111111111111", "positions_angstrom": [[3.743, 9.258, 7.245], [3.808, 4.338, 10.378], [0.996, 9.025, 6.404], [3.759, 1.618, 10.65], [5.669, 6.847, 7.411], [3.729, 0.395, 7.459], [1.188, 6.043, 6.084], [9.689, 3.949, 5.853], [6.511, 9.692, 11.644], [7.805, 4.792, 14.944], [7.301, 5.236, 10.48], [8.716, 1.138, 9.272], [1.484, 9.319, 12.969], [10.379, 3.126, 10.781], [6.398, 7.084, 8.836], [8.709, 10.248, 10.042], [5.894, 5.11, 12.74], [9.077, 8.14, 13.379], [0.116, 4.545, 9.921], [9.025, 9.461, 12.428], [2.521, 6.905, 12.853], [0.056, 3.536, 12.296], [3.985, 4.706, 6.206], [2.059, 1.198, 12.462], [5.256, 3.101, 16.074], [5.349, 4.508, 5.28], [6.988, 3.467, 7.114], [9.026, 2.37, 10.303], [7.851, 1.062, 14.685], [10.188, 5.199, 8.519], [9.614, 4.097, 7.48], [4.072, 10.036, 13.181], [8.946, 6.193, 8.803], [3.477, 3.138, 6.444], [1.402, 7.893, 10.595], [4.702, 2.614, 8.526], [6.794, 4.264, 13.888], [7.981, 9.336, 11.178], [4.481, 2.961, 10.068], [4.295, 1.884, 7.141], [6.664, 4.237, 11.525], [2.595, 9.152, 6.096], [4.532, 5.652, 7.456], [8.241, 4.316, 5.148], [0.747, 9.041, 8.014], [1.218, 2.337, 10.271], [1.352, 7.877, 12.308], [8.097, 7.798, 10.646], [-0.103, 7.291, 12.822], [8.18, 1.117, 6.109], [0.695, 7.567, 5.737], [9.844, 1.242, 8.119], [0.072, 10.287, 5.916], [0.232, 5.026, 5.267], [1.851, 10.353, 10.085], [2.716, 5.594, 5.681], [6.854, 4.629, 5.962], [5.634, 1.477, 6.329], [7.288, 1.22, 8.52], [7.613, 3.472, 12.658], [9.772, 1.103, 6.467], [2.212, 1.211, 10.856], [5.046, 8.304, 6.909], [3.22, 8.6, 8.638], [5.926, 2.956, 10.876], [7.682, 6.604, 9.691], [6.85, 6.189, 6.472], [1.759, 8.928, 9.342], [0.929, 5.877, 7.695], [10.278, 2.436, 5.669], [2.559, -0.044, 13.414], [7.044, 1.832, 7.024], [3.345, 9.594, 17.734], [2.465, 2.882, 21.578], [4.631, 0.871, 18.035], [1.216, 6.373, 23.165], [5.32, 4.628, 23.588], [5.193, 7.881, 15.807], [2.147, 9.948, 19.583], [0.07, 4.624, 23.591], [1.217, 2.876, 23.164], [3.681, 0.888, 19.953], [7.714, 2.875, 21.579], [8.862, 1.095, 19.813], [6.327, 3.471, 17.276], [9.128, 8.124, 22.06], [6.466, 2.876, 23.165], [3.557, 6.466, 17.86], [2.5, 2.686, 19.512], [0.072, 8.124, 23.585], [3.879, 8.128, 22.06], [4.994, 9.877, 21.775], [3.346, 4.72, 19.86], [4.822, 4.775, 18.21], [-0.152, 0.915, 16.345], [0.072, 1.126, 23.588], [7.714, 6.379, 21.578], [1.111, 1.197, 20.118], [1.102, 8.146, 19.807], [4.957, 8.078, 17.732], [2.513, 4.629, 23.537], [7.488, 6.381, 19.453], [-0.258, 6.372, 21.775], [4.187, 4.333, 16.247], [3.636, 8.187, 19.916], [0.436, 9.992, 18.379], [7.4, 9.844, 19.327], [8.876, 8.151, 19.881], [-0.256, 2.876, 21.774], [2.463, 9.875, 21.577], [8.531, 9.374, 17.568], [9.129, 4.624, 22.062], [0.829, 3.395, 18.685], [2.173, 1.264, 17.822], [-0.111, 1.514, 18.504], [1.032, 8.292, 16.578], [7.764, 1.129, 23.536], [1.215, 9.874, 23.162], [-0.239, 8.006, 18.29], [8.905, 2.876, 17.86], [2.247, 0.441, 14.906], [9.129, 1.126, 22.061], [5.321, 1.126, 23.59], [6.465, 6.377, 23.164], [7.461, 2.944, 19.331], [2.514, 8.126, 23.535], [2.411, 6.602, 19.538], [2.513, 1.128, 23.53], [5.976, 9.869, 17.766], [7.76, 4.627, 23.533], [3.879, 4.627, 22.061], [8.861, 4.67, 19.845], [7.764, 8.127, 23.537], [7.713, 9.878, 21.579], [9.999, 4.684, 17.825], [4.993, 2.876, 21.776], [2.464, 6.376, 21.578], [5.322, 8.129, 23.587], [6.36, 8.135, 19.523], [-0.26, 9.875, 21.775], [6.293, 4.596, 19.682], [3.881, 1.126, 22.059], [6.467, 9.876, 23.166], [4.993, 6.378, 21.773], [7.508, 6.942, 15.838], [9.65, 3.024, 14.51], [2.123, 6.142, 15.839], [5.229, 7.91, 13.127], [0.857, 6.153, 18.304], [8.841, 6.454, 17.838], [4.201, 2.843, 18.487], [6.363, 1.239, 19.276], [5.958, 1.065, 13.012], [7.678, 7.38, 13.441], [4.799, 1.564, 16.174], [1.631, 10.209, 16.573], [8.743, -0.168, 15.823], [0.171, 4.639, 16.015], [2.027, 4.971, 11.574], [6.157, 6.334, 17.844], [5.756, 3.184, 14.503], [9.322, 8.659, 14.931]]}, "run_times": ["melt and quench of 2 cells with the learned potential PET-MAD, 64 runs (162 atoms): 2,131 to 4,715 s each on 4 vCPUs (AMD EPYC, Intel Xeon).", "r²SCAN relaxation, 127 runs (162 atoms): 116 to 2,075 s each on 16 vCPUs (AMD EPYC, Intel Xeon).", "HSE06 single point, 3 runs (162 atoms): 518 to 958 s each on 16 vCPUs (AMD EPYC)."]}